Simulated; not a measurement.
{"material": "amorphous SiO₂/largely crystalline HfO₂ with an oxide layer of 75% Ti and 25% Dy", "family": "dipole layers between amorphous silica and largely crystalline hafnia", "design": {"dopant": "Dy", "codopant": "Ti", "share": 75}, "added_cations_1e14_per_cm2": {"Dy": 1.81, "Ti": 5.44}, "method": "Learned potentials made this structure. NEP89 quenched the two films, and PET-MAD relaxed them, and then, with every mass set to 25 u, melted the middle of the stack at 5000 K, held it at 3200 K for 4.5 ps, cooled it to 1400 K in 9 ps and then to 100 K, and relaxed it. r²SCAN in our DFT code at 500 eV (PAW, Γ point, dipole correction) then relaxed it for up to 12 steps, towards 0.12 eV/Å. Atoms tagged 0 stayed where the potentials put them, and those tagged 2 moved as one body. The undoped stacks' and crystalline oxides' values were calculated beforehand in our DFT code, with the same PAW files. A threshold shift is the vacuum step of a blank, which is the same stack with a layer of HfO₂, less this stack's. The learned potential is poor for open 4f shells, so it melted Y in place of Dy, and only the DFT relaxation tells the two apart. There Dy is trivalent, with its 4f electrons held in the core, so their levels are left out of the gap.", "check_against_measurements": "This method missed its check: for six elements, differences between mean shifts were 0.32 V off, where 0.25 was allowed and predicting no change gives 0.44. That supports a large change's direction, and not its size. The other quantities are unchecked. Measured with Dy alone, in other stacks: about −0.25 V from a 1 nm cap, of which an unknown share reached the interface (Van Elshocht et al., Journal of Vacuum Science and Technology B 27, 209, 2009). Measured with Ti alone, in other stacks: about +0.25 V for 1 nm of its oxide (Maeng et al., Applied Physics Letters 96, 082905, 2010).", "limits": "There is no silicon channel, gate metal or fixed charge, and the layer was put at the interface by hand. The potentials have no explicit long-range electrostatics. PET-MAD's energies favour large dipoles more than r²SCAN's do, so it probably exaggerates differences between layers. The slab's free faces can set its gap. The melt's height is fixed by an assumed volume for each oxide, which the added thickness mostly repeats.", "note": "This is one small glass. Its step scatters from glass to glass by 0.6 to 1.2 V, depending on the layer, so only the mean of many is a prediction. A state's shares are as our DFT code divides it among the atoms, and another division would give other shares.", "caution": "Some of these results are doubtful; see the notes after them.", "zero_of_the_shifts": "The blank only adds HfO₂ to HfO₂, which should shift nothing, yet its vacuum step lies 0.26 ± 0.05 V from that of the stack with no layer, for an unknown cause. So the zero of these shifts is unsure by about that much, and those from the blank were mostly more negative than the measured ones. This layer's mean shift is negative from the blank and positive from the stack with no layer, so the calculation doesn't show which way it moves a threshold.", "threshold_shift_of_all_cells_V": {"mean": -0.011, "standard_error": 0.064, "cells": 127, "mean_from_the_stack_with_no_layer": 0.257}, "r2SCAN": {"vacuum_step_hafnia_less_silica_eV": -0.629, "slab_gap_eV": 2.995, "highest_filled_state_shares": {"Si": 0.0, "O": 0.96, "Hf": 0.04, "Ti": 0.0, "Dy": 0.0}, "lowest_empty_state_shares": {"Si": 0.0, "O": 0.21, "Hf": 0.05, "Ti": 0.73, "Dy": 0.0}, "threshold_shift_V": -0.998, "largest_force_left_eV_per_angstrom": 0.079, "dopants": {"Dy": {"effective_coordination_number": 6.33, "oxygen_bond_angstrom": 2.342, "share_of_its_oxygens_on_Si": 0.67, "share_of_its_oxygens_on_Hf": 0.33}, "Ti": {"effective_coordination_number": 4.81, "oxygen_bond_angstrom": 1.893, "share_of_its_oxygens_on_Si": 0.21, "share_of_its_oxygens_on_Hf": 0.82}}, "Si_O_Si_bridges": 42, "oxygens_on_one_Si": 13, "O_O_bonds": 0}, "structure_from_the_learned_potentials": {"cell_angstrom": [10.5, 10.5, 29.0], "elements": "Si Si O O Si O O Si O Si Si Si O O O O Si Si O O O O Si O O O O O Si O Si O O O O O Si O Si O Si O O O O O O O O O Si O Si Si Si Si O Si O O O O O Si Si O O O O O O Si O O O O O O Hf O O O O O Hf O O Hf O Hf O O Hf O O O Hf Hf O Hf Hf O O Hf O O O O Hf Hf O Hf Hf Hf O O O O Hf O O O O O O O Hf O Hf Hf O O Hf O O O O Hf Hf Hf O Hf O O Ti O O Ti Dy O O Ti O Ti O O O O Ti O Dy O O O Ti O O", "tags": "10011110111001011101001010100101101010011100011111101000111000010011101011221221211222222111112112122221121222212121111222111111212221212121112211111111111111111111111", "positions_angstrom": [[4.233, 2.503, 16.096], [10.06, 7.42, 6.458], [2.42, 7.739, 7.596], [3.61, 7.984, 9.899], [0.242, 1.98, 13.206], [0.745, 3.386, 9.756], [6.428, 4.075, 10.713], [6.4, 3.985, 7.004], [5.45, 9.596, 10.472], [2.927, 1.627, 12.157], [6.138, 1.336, 12.423], [7.18, 6.887, 6.152], [9.618, 8.591, 7.51], [7.427, 5.496, 12.618], [2.889, 2.609, 8.52], [0.935, 9.521, 10.259], [10.139, 2.814, 10.888], [7.717, 4.467, 9.782], [6.654, 5.325, 6.062], [0.22, 3.511, 12.265], [2.307, 5.9, 5.8], [6.117, 7.909, 5.421], [6.429, 4.254, 12.319], [0.992, 3.598, 6.994], [3.809, 4.369, 10.196], [8.722, 7.001, 5.592], [7.324, 8.026, 12.408], [6.251, 1.048, 8.568], [8.091, 9.01, 7.874], [2.865, 5.718, 13.4], [3.432, 8.661, 8.446], [2.499, 1.122, 10.666], [10.179, 1.362, 11.557], [0.709, 1.144, 8.442], [6.743, 2.78, 12.994], [4.889, 4.062, 7.574], [7.323, 6.696, 11.468], [2.571, 5.163, 8.275], [4.986, 8.916, 6.046], [1.619, 8.373, 12.71], [1.698, 0.236, 9.508], [1.16, 6.857, 10.576], [0.806, 8.001, 5.554], [0.138, 6.085, 7.219], [6.625, 2.439, 6.423], [8.834, 8.916, 14.616], [1.726, 1.159, 13.142], [4.701, 3.153, 17.502], [8.791, 3.352, 10.238], [8.185, 5.983, 10.242], [4.856, 8.139, 10.916], [2.778, 10.134, 8.439], [0.721, 8.23, 11.234], [1.266, 2.675, 8.329], [3.678, 4.028, 8.64], [6.469, 0.862, 6.943], [5.903, 6.929, 10.692], [3.644, 4.317, 13.583], [6.831, 0.365, 13.496], [7.447, 4.266, 8.203], [7.717, 10.283, 6.887], [4.834, 8.659, 7.652], [3.55, 8.438, 5.359], [6.586, 0.052, 9.823], [1.484, 5.181, 7.049], [7.299, 7.582, 7.637], [1.645, 7.482, 15.254], [7.806, 9.562, 9.377], [6.85, 1.115, 11.006], [5.354, 0.035, 6.018], [0.175, 9.141, 17.074], [2.321, 7.546, 5.981], [7.919, 1.071, 19.946], [5.249, 1.131, 19.255], [3.788, 4.374, 23.59], [6.234, 7.869, 23.637], [2.765, 0.835, 19.958], [6.553, 6.117, 21.825], [7.67, 0.869, 22.105], [8.858, 4.147, 15.074], [3.832, 6.114, 21.629], [5.931, 8.941, 15.132], [2.632, 7.956, 19.876], [9.087, 9.616, 21.628], [7.671, 4.368, 22.111], [9.041, 7.869, 23.586], [3.787, 0.87, 23.58], [2.422, 7.866, 22.107], [6.228, 0.864, 23.63], [4.054, 6.208, 19.547], [7.469, 2.524, 17.963], [10.457, 4.223, 19.531], [8.778, 9.272, 16.696], [7.91, 7.395, 19.892], [9.035, 0.871, 23.582], [0.222, 5.803, 13.36], [1.624, 7.809, 17.283], [10.335, 6.116, 23.214], [0.363, 6.586, 18.497], [2.422, 4.368, 22.111], [5.087, 9.614, 23.209], [6.552, 2.619, 21.823], [1.307, 9.617, 21.827], [10.425, 7.65, 13.965], [5.38, 1.462, 15.589], [6.232, 4.364, 23.641], [7.64, 7.542, 16.747], [9.081, 2.622, 21.629], [5.084, 6.115, 23.217], [2.418, 0.869, 22.11], [3.832, 2.625, 21.63], [9.266, 5.943, 19.551], [7.673, 7.866, 22.111], [3.808, 2.614, 19.473], [1.303, 6.116, 21.82], [3.078, 9.22, 17.49], [2.198, 3.024, 18.188], [8.361, 5.241, 17.815], [6.392, 4.29, 18.196], [9.039, 4.374, 23.587], [3.835, 9.614, 21.624], [1.302, 2.617, 21.82], [10.141, 1.932, 17.803], [7.934, 9.556, 18.514], [5.062, 4.279, 19.727], [2.793, 6.094, 17.9], [1.12, 2.394, 16.63], [2.966, 3.269, 12.494], [10.334, 9.616, 23.216], [6.602, 7.972, 18.522], [0.984, 7.864, 23.637], [0.978, 0.869, 23.638], [5.084, 2.617, 23.216], [5.119, 8.025, 19.869], [0.982, 4.365, 23.637], [2.604, 4.583, 19.999], [3.791, 7.868, 23.579], [9.051, 2.655, 19.381], [10.333, 2.617, 23.214], [3.828, 9.62, 19.472], [5.503, 9.679, 17.84], [4.463, 10.074, 16.074], [6.558, 9.615, 21.817], [9.081, 6.119, 21.628], [7.151, 9.106, 13.868], [0.836, 3.001, 14.622], [6.59, 4.576, 16.091], [6.915, 0.69, 18.412], [7.729, 2.181, 15.176], [4.507, 1.238, 12.436], [4.336, 8.069, 12.439], [3.019, 7.799, 13.712], [7.848, 4.307, 19.95], [8.024, 5.702, 16.124], [7.764, 0.47, 16.5], [9.5, 1.464, 14.111], [9.838, 8.155, 12.052], [5.635, 6.207, 18.166], [1.458, 4.823, 18.482], [0.816, 4.431, 16.656], [1.948, 5.008, 11.145], [3.412, 9.246, 14.657], [9.689, 6.468, 15.519], [5.098, 4.684, 13.052], [0.029, 4.758, 14.847], [3.017, 1.388, 16.295], [3.735, 3.64, 15.048]]}, "structure_after_r2SCAN": {"cell_angstrom": [10.5, 10.5, 29.0], "elements": "Si Si O O Si O O Si O Si Si Si O O O O Si Si O O O O Si O O O O O Si O Si O O O O O Si O Si O Si O O O O O O O O O Si O Si Si Si Si O Si O O O O O Si Si O O O O O O Si O O O O O O Hf O O O O O Hf O O Hf O Hf O O Hf O O O Hf Hf O Hf Hf O O Hf O O O O Hf Hf O Hf Hf Hf O O O O Hf O O O O O O O Hf O Hf Hf O O Hf O O O O Hf Hf Hf O Hf O O Ti O O Ti Dy O O Ti O Ti O O O O Ti O Dy O O O Ti O O", "tags": "10011110111001011101001010100101101010011100011111101000111000010011101011221221211222222111112112122221121222212121111222111111212221212121112211111111111111111111111", "positions_angstrom": [[4.264, 2.451, 15.818], [10.06, 7.42, 6.458], [2.42, 7.739, 7.596], [3.624, 7.967, 9.886], [0.356, 1.931, 13.142], [0.748, 3.376, 9.755], [6.466, 4.096, 10.682], [6.4, 3.985, 7.004], [5.459, 9.596, 10.444], [3.003, 1.59, 12.074], [6.217, 1.373, 12.382], [7.18, 6.887, 6.152], [9.618, 8.591, 7.51], [7.427, 5.575, 12.571], [2.889, 2.609, 8.52], [0.898, 9.54, 10.173], [10.135, 2.799, 10.872], [7.761, 4.442, 9.762], [6.654, 5.325, 6.062], [0.165, 3.521, 12.241], [2.307, 5.9, 5.8], [6.117, 7.909, 5.421], [6.468, 4.297, 12.281], [0.992, 3.598, 6.994], [3.826, 4.418, 10.174], [8.722, 7.001, 5.592], [7.388, 8.097, 12.194], [6.251, 1.048, 8.568], [8.091, 9.01, 7.874], [2.835, 5.664, 13.193], [3.432, 8.661, 8.446], [2.552, 1.087, 10.6], [10.216, 1.348, 11.555], [0.709, 1.144, 8.442], [6.809, 2.823, 12.942], [4.889, 4.062, 7.574], [7.376, 6.712, 11.348], [2.571, 5.163, 8.275], [4.986, 8.916, 6.046], [1.733, 8.289, 12.471], [1.698, 0.237, 9.478], [1.058, 6.864, 10.324], [0.806, 8.001, 5.554], [0.138, 6.085, 7.219], [6.625, 2.439, 6.423], [8.916, 8.853, 14.446], [1.812, 1.075, 13.044], [4.725, 3.085, 17.227], [8.789, 3.272, 10.179], [8.295, 5.937, 10.208], [4.926, 8.096, 10.839], [2.778, 10.134, 8.439], [0.72, 8.21, 11.08], [1.266, 2.675, 8.329], [3.678, 4.028, 8.64], [6.469, 0.862, 6.943], [6.0, 6.932, 10.492], [3.642, 4.297, 13.396], [6.982, 0.416, 13.424], [7.447, 4.266, 8.203], [7.717, 10.283, 6.887], [4.834, 8.659, 7.652], [3.55, 8.438, 5.359], [6.6, 0.049, 9.812], [1.484, 5.181, 7.049], [7.299, 7.582, 7.637], [1.812, 7.479, 15.079], [7.826, 9.566, 9.372], [6.908, 1.124, 10.963], [5.354, 0.035, 6.018], [0.261, 9.023, 16.862], [2.321, 7.546, 5.981], [7.915, 0.983, 19.579], [5.225, 0.999, 18.879], [3.795, 4.263, 23.204], [6.24, 7.757, 23.252], [2.773, 0.738, 19.584], [6.56, 6.005, 21.439], [7.677, 0.757, 21.719], [8.941, 4.105, 14.684], [3.839, 6.002, 21.243], [5.943, 8.858, 14.843], [2.584, 7.91, 19.333], [9.094, 9.505, 21.242], [7.678, 4.256, 21.725], [9.048, 7.758, 23.2], [3.794, 0.758, 23.194], [2.429, 7.754, 21.721], [6.236, 0.753, 23.244], [4.09, 6.045, 19.157], [7.5, 2.416, 17.559], [10.461, 4.103, 19.183], [8.871, 9.157, 16.5], [7.897, 7.245, 19.508], [9.042, 0.759, 23.196], [0.293, 5.877, 13.05], [1.748, 7.772, 17.24], [10.342, 6.005, 22.828], [0.401, 6.467, 18.221], [2.429, 4.256, 21.726], [5.094, 9.503, 22.823], [6.559, 2.507, 21.437], [1.314, 9.506, 21.441], [10.562, 7.668, 13.842], [5.448, 1.446, 15.332], [6.239, 4.252, 23.255], [7.717, 7.427, 16.426], [9.088, 2.51, 21.243], [5.091, 6.004, 22.831], [2.426, 0.757, 21.724], [3.838, 2.513, 21.245], [9.285, 5.821, 19.196], [7.68, 7.755, 21.725], [3.792, 2.522, 19.112], [1.31, 6.005, 21.434], [3.159, 9.252, 17.145], [2.177, 2.893, 17.841], [8.416, 5.119, 17.448], [6.437, 4.185, 17.864], [9.046, 4.263, 23.201], [3.842, 9.503, 21.239], [1.309, 2.506, 21.434], [10.111, 1.785, 17.448], [7.945, 9.415, 18.259], [5.105, 4.193, 19.399], [2.821, 5.941, 17.524], [1.106, 2.262, 16.289], [2.984, 3.224, 12.328], [10.341, 9.505, 22.83], [6.594, 7.837, 18.152], [0.99, 7.753, 23.251], [0.985, 0.757, 23.253], [5.091, 2.506, 22.83], [5.092, 7.884, 19.484], [0.989, 4.253, 23.251], [2.63, 4.454, 19.623], [3.798, 7.756, 23.193], [9.073, 2.542, 19.02], [10.34, 2.506, 22.828], [3.926, 9.594, 19.085], [5.577, 9.564, 17.494], [4.497, 10.065, 15.749], [6.565, 9.504, 21.431], [9.088, 6.007, 21.243], [7.247, 9.115, 13.694], [1.064, 3.031, 14.358], [6.695, 4.41, 15.741], [6.941, 0.542, 18.052], [7.808, 2.161, 15.102], [4.59, 1.239, 12.378], [4.484, 7.91, 12.364], [3.075, 7.799, 13.573], [7.853, 4.184, 19.57], [8.096, 5.603, 15.763], [7.783, 0.301, 16.239], [9.764, 1.403, 14.232], [9.894, 8.212, 11.978], [5.646, 6.075, 17.758], [1.446, 4.704, 18.1], [0.746, 4.293, 16.375], [1.911, 5.093, 11.064], [3.425, 9.379, 14.303], [9.814, 6.375, 15.261], [5.103, 4.703, 12.931], [0.106, 4.715, 14.459], [3.064, 1.333, 15.972], [3.764, 3.642, 14.859]]}, "notes_on_the_results": {"known_limit": "Where our DFT code holds a lanthanide's 4f shell in the core, it uses pslibrary's PAW files with an added f projector. That projector was set by agreement with VASP, so a repeat in VASP isn't wholly independent. "}, "run_times": ["melt and quench of 2 cells with the learned potential PET-MAD, 64 runs (167 atoms): 2,048 to 5,146 s each on 4 vCPUs (AMD EPYC, Intel Xeon).", "r²SCAN relaxation in our DFT code, 127 runs (167 atoms): 100 to 1,174 s each on 16 vCPUs (AMD EPYC, Intel Xeon).", "HSE06 single point in our DFT code, 4 runs (167 atoms): 507 to 1,115 s each on 16 vCPUs (AMD EPYC, Intel Xeon)."]}